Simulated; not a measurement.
{"formula": "FeZrTe", "space_group": "F-43m", "property": "Seebeck coefficient against doping and temperature", "of": {"carriers": "holes"}, "method": {"name": "Boltzmann equation at a constant relaxation time, on HSE06's bands with spin–orbit coupling, as our own script fitted them to its levels and r²SCAN's", "program": "The DFT code and BoltzTraP2 26.3.1", "known_error": "In our only tests with gaps over 1 eV in r²SCAN, on three oxides and TiCoSb, whose gaps reach 2.2 eV, it fell short of all 14 measured coefficients, typically by a third."}, "notes": ["BoltzTraP2 interpolated the bands from 182 k-points that symmetry leaves distinct, and misses further points near the edges by about 1 meV.", "Each mass is that of one parabolic band with as many holes and the same conductivity or Seebeck coefficient.", "While one sign of carrier conducts, the coefficient depends on how the relaxation time changes with energy, and not on its length. The second set of values has scattering in proportion to the density of states, which in doped crystals missed measurements by more, nearly always falling short, and sometimes had the wrong sign.", "Doping only moves the Fermi level in the static crystal's bands, which is crude at 10²¹ per cm³. Phonon drag and polarons are left out, and whether the crystal can be so doped or so heated isn't calculated.", "The remaining notes are on the crystal's structure and ground state.", "The gap in r²SCAN is typically 20 to 30% too narrow, by our tests.", "r²SCAN puts the magnetic metals Cr, Fe and Co too low in energy beside many of their compounds, so this crystal's energy above the hull may be too high."], "caution": "Some of these results are doubtful; see the notes after them.", "structure": {"cell": {"a": 6.056}, "sites": [["Fe", "4a", 0, 0, 0], ["Zr", "4c", 0.25, 0.25, 0.25], ["Te", "4d", 0.75, 0.75, 0.75]], "relaxed_in": "r²SCAN", "starting_structure": "a calculated one from the Alexandria database"}, "values": {"net_doping_per_cm3": [1e+18, 1e+19, 1e+20, 1e+21], "seebeck_coefficient_microvolt_per_K": {"300 K": [655, 457, 266, 102], "600 K": [751, 553, 356, 171], "900 K": [805, 607, 409, 218]}, "seebeck_coefficient_with_scattering_by_density_of_states_microvolt_per_K": {"300 K": [572, 376, 197, 68], "600 K": [686, 488, 294, 121], "900 K": [742, 544, 347, 160]}, "conductivity_over_relaxation_time_1e18_per_ohm_m_s": {"300 K": [0.029, 0.29, 2.9, 29], "600 K": [0.028, 0.28, 2.8, 28], "900 K": [0.026, 0.26, 2.6, 26]}, "undoped_seebeck_coefficient_microvolt_per_K": {"900 K": 87}, "undoped_seebeck_coefficient_with_scattering_by_density_of_states_microvolt_per_K": {"900 K": 213}, "undoped_conductivity_over_relaxation_time_1e18_per_ohm_m_s": {"900 K": 0.00057}, "undoped_carriers_of_each_sign_per_cm3": {"900 K": 1.2e+16}, "fermi_level_below_the_valence_band_top_eV": {"300 K": [-0.12, -0.06, 0.0, 0.1], "600 K": [-0.31, -0.19, -0.07, 0.08], "900 K": [-0.52, -0.34, -0.16, 0.04]}, "conductivity_mass_in_electron_masses": {"300 K": [0.97, 0.97, 0.97, 0.98], "600 K": [1.0, 1.0, 1.0, 1.0], "900 K": [1.1, 1.1, 1.1, 1.1]}, "seebeck_mass_in_electron_masses": {"300 K": [3.5, 3.5, 3.6, 3.7], "600 K": [3.7, 3.7, 3.7, 3.7], "900 K": [3.7, 3.7, 3.7, 3.8]}, "highest_power_factor_over_relaxation_time_1e10_W_per_m_K2_s": {"300 K": 31, "600 K": 81, "900 K": 120}, "doping_at_that_power_factor_per_cm3": {"300 K": 6e+20, "600 K": 1e+21, "900 K": 1e+21}, "seebeck_coefficient_at_that_power_factor_microvolt_per_K": {"300 K": 131, "600 K": 171, "900 K": 218}, "gap_of_these_bands_eV": 1.77}, "ground_state": {"method": "r²SCAN", "program": "dft", "energy_above_hull_meV_per_atom": 250, "magnetic_order": "none"}, "notes_on_the_results": {"notes": ["The bands are r²SCAN's, corrected by a fit to HSE06's own levels at 78 k-points. Near the edges the fit misses a point that is left out of it by about 8 meV, on average.", "The bands have a gap of 1.77 eV, against a gap of 1.35 eV in r²SCAN with spin–orbit coupling.", "Within 0.3 eV of their top, the valence bands have maxima at L (4 valleys) and at L (4 valleys, 0.03 eV lower). Valleys with a barrier of under 15 meV between them count as one.", "The undoped values hang on the gap, and the coefficient above all on the assumption that electrons and holes have the same relaxation time. At 900 K they hold only for a perfect crystal, since a real one's defects can outnumber so few carriers. At 900 K the coefficient can be tens of μV/K off, since the sums count no state over 18 kT from the Fermi level. At 300 and 600 K the gap is too wide for the sums to give them.", "The highest power factor is sought among the dopings of 10¹⁷ to 10²¹ per cm³ that give the coefficient the carriers' own sign, and leave the Fermi level within 0.5 eV of the gap. At 600 and 900 K it is still rising at one of those limits."]}, "run_times": {"this_property": ["r²SCAN+SOC single point with band energies, 6 runs (3 atoms, 6×6×6 k-mesh): from 9 s (bands at 11 k-points) to 40 s (bands at 132 k-points) on 4 vCPUs (Intel Xeon), summing to 1.9 min.", "Gaussian-process model of a hybrid's correction to the bands, 4 runs: 2 to 3 s each on 4 vCPUs (AMD EPYC), summing to 11 s.", "HSE06+SOC single point with band energies, 3 runs (3 atoms, 5×5×5 k-mesh, light settings): from 49 s (bands at 28 k-points) to 51 s (bands at 20 k-points) on 16 vCPUs (Intel Xeon), summing to 2.5 min.", "BoltzTraP2, band interpolation and Boltzmann transport (3 atoms, 14 bands, 182 irreducible k-points): 18 s on 4 vCPUs (AMD EPYC).", "BoltzTraP2, band interpolation and search for valleys (3 atoms, 14 bands, 182 irreducible k-points): 7 s on 4 vCPUs (AMD EPYC).", "Together these used 50 vCPU-minutes."]}}